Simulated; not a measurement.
{"defect": "interstitial O", "place": "3.0 Å inside the electrode from interface 1", "stack": "orthorhombic Hf₀.₅Zr₀.₅O₂ between W(001) electrodes with 6.0 more O per nm²", "series": ["Interstitial O, in a stack of orthorhombic Hf₀.₅Zr₀.₅O₂ between W(001) electrodes with 6.0 more O per nm², by its depth", "Interstitial O inside the electrode, for orthorhombic Hf₀.₅Zr₀.₅O₂ between electrodes, by the electrode"], "model": "The clean cell has 274 atoms and an area of 133 Å², with sides of 11.4 and 11.7 Å. It repeats the electrode and the oxide with no vacuum, so it's a shorted capacitor with two interfaces, whose outer planes of metal are 18.6 Å apart. The electrode is 6 atomic planes of bcc W(001). It's strained by +3.0% and −1.2% in the plane, to fit the oxide, which has r²SCAN's lattice. The oxide has 8 O atoms beyond its formula for each interface. Its interior is polarised across the layers, from interface 2 towards interface 1, and its planes of Hf and Zr alternate. From interface 1 to 2, its planes of 10 cations have 18, 20, 20, 20, 20, 20 and 18 O atoms before, between and after them. The learned potential PET-MAD annealed its faces from 2200 K, with springs that kept the electrode whole and the layers from mixing. r²SCAN took the lowest of 3 such stacks, tried 14 local disturbances on it (none of the last round lowered it by over 0.06 eV), and relaxed its atoms and period. It is one model, and a real interface has many structures. ", "method": "Plane-wave PAW DFT, with waves that fade out about a cutoff of 510 eV and end at 561, a shifted 2×2×1 k-mesh and 0.2 eV of Gaussian smearing, extrapolated to none. The meta-GGA r²SCAN relaxed all the atoms. The screened hybrid HSE06, the meta-GGA LAK and the GGA PBEsol are single points on its structures. Each functional's last run had a search for lower electronic states, and a free spin unless a note says otherwise. A hybrid gives the oxide the widest gap of these, and is the least suited to the metal. The learned potential PET-MAD tried it in 14 voids of this region, and relaxed 23 more starts around the best. r²SCAN relaxed 5 of the resulting forms. Before r²SCAN's lowest form was chosen, another learned potential relaxed 64 distortions of the best so far, which gave no new form to try. The lattice is the clean stack's. Every formation energy includes r²SCAN's step to a 4×4×1 mesh, which is −0.00 eV. The oxide's band edges are its bulk's in the same functional, lined up by the potential at its inner atoms. The cell is neutral, so any charge on the defect comes from the electrodes, whose Fermi level sets it. Every value is for this cell's 7.5 × 10¹³ defects per cm², with no correction to a lone defect. Inside the oxide that density favours smaller charges, lowers a positive defect's levels and raises a negative one's. No value has vibrations or temperature.", "known_errors": "Against 10 measured barriers for electrons, in stacks with stoichiometric interfaces, HSE06 was 1.34 eV off on average (42% of their size), mostly too low. That failed our check, as it did no better between like cases than predicting no change. Against 8 measured barriers for electrons, in stacks with oxidised interfaces, HSE06 was 0.80 eV off on average (25% of their size), mostly too low. That failed our check, as it did no better between like cases than predicting no change. A defect's shift of the barrier had the measured sign in 9 of 9 cases in HSE06, as a median over sites, though 7 of those medians were under 0.1 eV. No formation energy or size of a shift was checked. Where this model's barriers differ from a real gate's, a defect inside the oxide can take another charge there, and its energy differs by about its charge times that. In r²SCAN, doubling the cell's area (at one k-point) lowered the formation energies of charged defects inside the oxide by 0.07 to 0.21 eV in HfO₂ (four cases, averaging 3.5% of their mean size) and by 0.4 to 0.5 eV in SiO₂ (three, 23%). It moved two in amorphous Al₂O₃ by −0.1 and +0.7 eV, the second of which had rebuilt the small cell's glass, and two at an interface by up to 0.06 eV. A harder search, from other random starts, agreed within 0.02 eV in 22 of 23 sampled cases, and lowered one O vacancy in a glass by 1.4 eV (23%). Both used only PET-MAD. Further starts from another learned potential lowered 5 of 50 cases by over 0.1 eV, by a median of 0.4 eV (19%) and up to 4.8, and the method says whether this case had those. No search annealed, so a lower form can still be missed, above all in a glass.", "notes": ["In r²SCAN the bonding also changed over 5 Å from the defect (W6–O258), which is particular to this model, and the bands' shifts include that dipole.", "In LAK the spins of far atoms differ from the clean stack's, which adds noise to that energy."], "conventions": "A formation energy exchanges atoms with O₂ molecules. Edges and peaks count from the Fermi level, and the near atoms' places from the defect, with z rising through the oxide from interface 1 to 2. The barrier runs from the Fermi level to the oxide's conduction edge. The bands' shift fades towards a far electrode because the two are shorted. The barrier's shift follows that of the bands back to the nearer interface, and a positive one raises the electrode's effective work function.", "formation_energy_eV": {"HSE06": 0.29, "LAK": 0.3, "r²SCAN": -0.1, "PBEsol": -0.34}, "electron_barrier_of_the_clean_interface_eV": {"HSE06": 1.6, "LAK": 1.27, "r²SCAN": 1.24, "PBEsol": 1.06}, "shift_of_that_barrier_eV": {"HSE06": -0.02, "LAK": -0.02, "r²SCAN": -0.01, "PBEsol": -0.01}, "agreement_of_the_functionals": {"formation_energy": "opposite signs, with a spread of 0.64 eV, or 249% of its mean size", "shift_of_the_barrier": "within 0.02 eV of zero in all, with a spread of 0.01 eV"}, "relaxed_structure": {"r²SCAN": {"bonds_angstrom": {"O275": {"W62": 1.96, "W36": 1.98, "W47": 2.09, "W48": 2.16, "W51": 2.47, "W41": 2.52}}, "new_bonds_between_host_atoms_angstrom": {"W6–O258": 2.58, "W10–O269": 2.01}, "broken_bonds_angstrom": {"W36–W62": 3.89}, "largest_move_of_a_host_atom_angstrom": {"within 5 Å": 0.49, "beyond": 0.56}, "near_atoms_angstrom": {"O275": [0.0, 0.0, 0.0], "W62": [-0.37, 0.01, 1.93], "W36": [-0.22, -0.25, -1.96], "W47": [2.07, 0.3, -0.1], "W48": [-0.53, 2.09, -0.11], "W51": [0.2, -2.45, -0.17], "W41": [-2.44, -0.64, -0.11], "W32": [1.67, 2.51, -1.69], "W58": [1.72, 2.59, 1.52], "W61": [2.47, -1.97, 1.46], "W35": [2.4, -1.97, -1.69], "W53": [-2.79, 1.65, 1.5], "W27": [-2.74, 1.62, -1.69], "W73": [2.03, 0.23, 2.98], "W77": [0.28, -2.33, 2.91], "W55": [-1.96, -2.83, 1.47], "W21": [2.04, 0.23, -3.27]}}}, "other_minima_without_the_electronic_search": {"r²SCAN": [{"eV_higher": 0.04, "bonded_to": "six W"}, {"eV_higher": 0.15, "bonded_to": "six W"}]}, "electrons": {"HSE06": {"oxide_edges_nearest_the_defect_in_the_clean_stack_eV": {"valence": -3.97, "conduction": 1.6}, "bader_charges": {"O275": -1.35, "W62": 0.38, "W36": 0.19, "W47": 0.25, "W48": 0.2, "W51": 0.08, "W41": 0.03}, "their_changes_from_the_clean_stack": {"W62": 0.38, "W36": 0.17, "W47": 0.26, "W48": 0.2, "W51": 0.08, "W41": 0.07}, "spin_on_the_near_atoms_muB": 0.0, "shift_of_the_oxide's_bands_eV_by_distance_from_that_interface": {"4 Å": -0.02, "7 Å": -0.03, "9 Å": -0.05, "12 Å": -0.05, "15 Å": -0.06}}, "LAK": {"oxide_edges_nearest_the_defect_in_the_clean_stack_eV": {"valence": -3.31, "conduction": 1.27}, "bader_charges": {"O275": -1.34, "W62": 0.38, "W36": 0.18, "W47": 0.24, "W48": 0.18, "W51": 0.06, "W41": 0.01}, "their_changes_from_the_clean_stack": {"W62": 0.37, "W36": 0.15, "W47": 0.25, "W48": 0.19, "W51": 0.06, "W41": 0.05}, "spin_on_the_near_atoms_muB": 0.0, "shift_of_the_oxide's_bands_eV_by_distance_from_that_interface": {"4 Å": -0.02, "7 Å": -0.03, "9 Å": -0.04, "12 Å": -0.05, "15 Å": -0.05}}, "r²SCAN": {"oxide_edges_nearest_the_defect_in_the_clean_stack_eV": {"valence": -3.21, "conduction": 1.24}, "bader_charges": {"O275": -1.31, "W62": 0.37, "W36": 0.19, "W47": 0.24, "W48": 0.19, "W51": 0.08, "W41": 0.03}, "their_changes_from_the_clean_stack": {"W62": 0.37, "W36": 0.17, "W47": 0.25, "W48": 0.19, "W51": 0.07, "W41": 0.06}, "spin_on_the_near_atoms_muB": 0.0, "shift_of_the_oxide's_bands_eV_by_distance_from_that_interface": {"4 Å": -0.02, "7 Å": -0.03, "9 Å": -0.04, "12 Å": -0.04, "15 Å": -0.04}}, "PBEsol": {"oxide_edges_nearest_the_defect_in_the_clean_stack_eV": {"valence": -2.81, "conduction": 1.06}, "bader_charges": {"O275": -1.27, "W62": 0.34, "W36": 0.21, "W47": 0.24, "W48": 0.2, "W51": 0.09, "W41": 0.04}, "their_changes_from_the_clean_stack": {"W62": 0.36, "W36": 0.18, "W47": 0.25, "W48": 0.2, "W51": 0.09, "W41": 0.07}, "spin_on_the_near_atoms_muB": 0.0, "shift_of_the_oxide's_bands_eV_by_distance_from_that_interface": {"4 Å": -0.02, "7 Å": -0.02, "9 Å": -0.03, "12 Å": -0.03, "15 Å": -0.03}}}, "run_times": ["survey of an interstitial's places with the learned potential PET-MAD (275 atoms): 236 s on 16 vCPUs (AMD EPYC).", "search of the defect's forms with the learned potential PET-MAD (275 atoms): 685 s on 16 vCPUs (AMD EPYC).", "relaxation with r²SCAN, 7 runs (274 to 275 atoms): 97 to 389 s each on 32 vCPUs (AMD EPYC).", "single point with r²SCAN, 4 runs (274 to 275 atoms): 347 to 1,654 s each on 32 vCPUs (AMD EPYC).", "relaxations with a learned potential, and not DFT (275 atoms): 10 s on one shared H100.", "single point with HSE06, 2 runs (274 to 275 atoms): 275 to 322 s each on one H200.", "single point with LAK, 2 runs (274 to 275 atoms): 2,832 to 4,591 s each on 32 vCPUs (AMD EPYC).", "single point with PBEsol, 2 runs (274 to 275 atoms): 509 to 929 s each on 32 vCPUs (AMD EPYC)."]}